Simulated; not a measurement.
{"formula": "MgZn2WO6", "space_group": "R3", "property": "second-order optical susceptibility", "method": {"name": "r²SCAN perturbation theory to third order, for the electrons at low frequency with the ions held", "program": "The DFT code, with our own scripts for the figures over directions", "known_error": "In our tests on 17 crystals with gaps over 1.5 eV in r²SCAN, a main entry was typically 15% from the one measured with infrared light and at worst 3 times it, in NaNO₂, and small entries were far rougher."}, "notes": ["The response has local fields but no excitons, and keeps r²SCAN's own gap, which is about 3.2 eV on its k-mesh, though a mesh can miss the band edges.", "d is half of χ⁽²⁾, in Voigt's notation with x along a and z along c. Symmetry, and Kleinman's at low frequency, gives the entries that aren't listed, and all change sign in the inverted crystal.", "A powder's d is Kurtz and Perry's root mean square over orientations, which ignores phase matching. The largest d is a size, without its sign.", "r²SCAN can make the gap of an oxide of Zn far too narrow and the electrons' response too large, as in our tests it made ZnO's d₃₃ three times what Zu et al. (arXiv:2304.14532) measured.", "The values leave out spin–orbit coupling.", "The remaining notes are on the crystal's structure and ground state.", "In a wide-gap oxide of Ti, V, Nb, Ta, Mo or W, the gap in r²SCAN is typically 0 to 15% below the measured edge of absorption, by our tests."], "values": {"powder_d_pm_per_V": 2.38, "largest_d_with_pump_and_harmonic_polarised_alike_pm_per_V": 3.63, "light_polarised_for_that_d": "at θ = 69° from z and φ = −14° from x", "d_pm_per_V": {"d11": 2.0, "d22": 1.8, "d31": 1.54, "d33": -0.2}, "refractive_indices_for_light_polarised": {"across c": 2.16, "along c": 2.137}, "miller_ratio_pm_per_V": 0.05}, "structure": {"cell": {"a": 5.166, "c": 13.817}, "sites": [["Mg", "3a", 0, 0, 0], ["Zn", "3a", 0, 0, 0.2451], ["Zn", "3a", 0, 0, 0.709], ["W", "3a", 0, 0, 0.4974], ["O", "9b", 0.0178, 0.7167, 0.5931], ["O", "9b", 0.0376, 0.3449, 0.0958]], "relaxed_in": "r²SCAN", "starting_structure": "a calculated one from the Alexandria database"}, "ground_state": {"method": "r²SCAN", "program": "dft", "energy_above_hull_meV_per_atom": 65, "magnetic_order": "none"}, "notes_on_the_results": {"notes": ["Miller's ratio is the powder's d over the cube of the mean linear susceptibility. The run bounds its own numerical error at 0.01 pm/V in an entry of d."]}, "run_times": {"this_property": ["r²SCAN DFPT Raman tensors and χ⁽²⁾ with their ground state (10 atoms, 3×3×3 k-mesh, 4×4×4 k-mesh for the density and further k-points of its own for the field's response): 44 s on 16 vCPUs (Intel Xeon)."]}}